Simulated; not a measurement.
{"formula": "Ba5Bi2O2", "space_group": "C2/m", "property": "orbital make-up of the electronic states", "method": {"name": "r²SCAN+rVV10, with Löwdin's projections of the states", "program": "our DFT code", "known_error": "In our tests on 61 crystals, our DFT code and VASP agreed within 0.05 eV on a centre and 1 point on a share nine times in ten, but another choice of orbitals often changes a share by 10 to 60% of itself, and typically moves a centre by 0.1 eV, or by 0.3 for an early metal's d and 0.7 for a metal's p."}, "notes": ["Our DFT code projects the states on free atoms' orbitals, made orthogonal by Löwdin's method, and our own script averages over energy, so counts and shares are approximate.", "A shell's centre is the mean energy of the middle 80% of its filled states, over all its element's atoms, and its marks are the means around their 10% and 90% points. Its count includes its share of the bonds, so a formally empty shell has one too.", "What a shell has below the lowest energy that is counted, as in the 2s bands of N, O and F, is left out, so its count can be short.", "Energies are from the valence-band top, and states are counted down to −12 eV, or −17 for Ba 5p and Bi 6s. A shell may have gaps between its marks, so its centre is a mean and needn't be a level. Weight in a distant band can pull a mark far out, and the centre too.", "The shares of the highest filled and the lowest empty state are means over any states that are degenerate with them. Those within 0.3 eV can differ, since a flatter band nearby can outweigh that state.", "The rest of the states lies in shells that aren't named, such as most elements' outer s, or in no orbital, as between the atoms. Most metals' empty p shells aren't projected on, so their neighbours' counts and shares take in part of that weight.", "The empty d shell of Ba is projected on for the shares, and not for the counts.", "The d shell of Ba is wide enough to take in part of the neighbours' states, so its weight in the filled states can be too high.", "These states are calculated without spin–orbit coupling, which would split Ba 5p and Bi 6p.", "The remaining notes are on the crystal's structure and ground state.", "Without spin–orbit coupling, the gap in r²SCAN+rVV10 of a compound of Pb, Bi or Po can be far wider than the real one, as it is in PbTe and Bi₂Te₃.", "With spin–orbit coupling a gap in r²SCAN+rVV10 is usually too narrow, so it needn't be nearer the real one than the gap without."], "caution": "The crystal's structure or ground state is in some doubt; see the notes after the results.", "values": {"filled_shells": {"Ba 5p": {"electrons_per_atom": 5.9, "centre_eV": -13.2, "lower_mark_eV": -13.7, "upper_mark_eV": -12.6}, "Bi 6s": {"electrons_per_atom": 1.8, "centre_eV": -9.28, "lower_mark_eV": -9.7, "upper_mark_eV": -9.2}, "Bi 6p": {"electrons_per_atom": 4.8, "centre_eV": -0.76, "lower_mark_eV": -1.4, "upper_mark_eV": -0.2}, "O 2p": {"electrons_per_atom": 5.3, "centre_eV": -2.75, "lower_mark_eV": -3.2, "upper_mark_eV": -2.2}}, "shares_within_0.3_eV_of_the_valence_band_top_percent": {"Bi 6p": 68, "Ba 5d": 22, "O 2p": 4, "the rest": 6}, "shares_within_0.3_eV_of_the_conduction_band_bottom_percent": {"Ba 5d": 86, "Bi 6p": 3, "O 2p": 2, "the rest": 9}, "shares_of_the_highest_filled_state_percent": {"Bi 6p": 71, "Ba 5d": 20, "O 2p": 4, "the rest": 4}, "shares_of_the_lowest_empty_state_percent": {"Ba 5d": 85, "O 2p": 1, "the rest": 13}}, "structure": {"cell": {"a": 14.108, "b": 5.568, "c": 8.103, "beta": 104.75}, "sites": [["Ba", "2a", 0, 0, 0], ["Ba", "4i", 0.1435, 0, 0.576], ["Ba", "4i", 0.3258, 0, 0.104], ["Bi", "4i", 0.4014, 0, 0.7024], ["O", "4i", 0.1611, 0, 0.8906]], "relaxed_in": "r²SCAN+rVV10", "starting_structure": "a calculated one from the Alexandria database"}, "ground_state": {"method": "r²SCAN+rVV10", "program": "our DFT code", "energy_above_hull_meV_per_atom": 89, "magnetic_order": "none"}, "notes_on_the_results": {"notes": ["The highest energy at which Ba 5p holds most of the states is −12.27 eV, and the next band begins 2.75 eV above that.", "The remaining notes are on the crystal's structure and ground state.", "Another structure of this formula, one from Alexandria in space group P4/mmm, lies 47 meV per atom below the crystal."]}, "run_times": {"this_property": ["Our DFT code, r²SCAN+rVV10 single point with density of states, 2 runs (9 atoms, 100 k-points, 847-point k-mesh for the density of states): 31 to 34 s each on 16 vCPUs (AMD EPYC).", "Of these, the runs added for the analysis of the shells (methods run: r²SCAN+rVV10) used 9.1 vCPU-minutes.", "Of these, the runs added for the analysis of the band edges (methods run: r²SCAN+rVV10) used 8.3 vCPU-minutes.", "A calculation may also rest on runs that weren't added for it."]}}